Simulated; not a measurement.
{"material": "amorphous Al₆₃Hf₁₅Zr₁₅Y₇ oxynitride with 40% N", "nominal_atomic_percent": {"Al": 26.53, "Hf": 6.32, "N": 23.16, "O": 34.74, "Y": 2.95, "Zr": 6.32}, "how_its_cells_were_made": "The learned potential PET-MAD-S 1.6 cooled 6 melts of about 97 atoms (starting temperature 3300 to 3800 K) at 72 to 84 K/ps, with its pressure corrected to DFT's, to 45% of their starting temperature, and then to 300 K in a few ps. VASP, in r²SCAN+rVV10 without spin, then relaxed each glass's atoms and volume at 0 K. Springs kept the hot anions from pairing. So fast a quench leaves more disorder than a real glass has, and the composition may really crystallise or unmix.", "cell": "Number 1 of 6. One cell's values scatter about the glass's.", "atoms_in_the_cell": {"Al": 25, "Hf": 6, "N": 22, "O": 33, "Y": 3, "Zr": 6}, "structure": {"method": "A learned potential's quench, last relaxed in r²SCAN+rVV10 by our DFT code.", "cubic_cell_side_angstrom": 10.513, "positions_angstrom": {"Al": [[0.45, 9.59, 5.3], [3.55, 10.41, 10.24], [9.1, 4.45, 6.39], [9.94, 3.74, 9.46], [2.11, 7.2, 6.78], [1.5, 5.44, 0.95], [10.44, 2.55, 4.03], [2.71, 7.54, 9.67], [1.36, 10.04, 8.11], [7.06, 0.96, 6.73], [2.76, 9.04, 2.93], [5.28, 7.41, 10.14], [7.96, 2.48, 3.11], [3.27, 5.78, 3.49], [10.46, 1.9, 6.9], [8.25, 10.28, 4.37], [4.94, 6.29, 6.02], [4.64, 5.18, 0.74], [1.79, 2.37, 9.66], [1.56, 0.84, 1.92], [3.46, 4.95, 8.37], [1.8, 4.15, 5.87], [3.49, 3.06, 1.82], [6.25, 3.82, 7.41], [9.34, 0.84, 8.82]], "Hf": [[7.46, 7.82, 1.55], [8.66, 0.2, 1.26], [7.84, 8.16, 7.13], [7.24, 5.75, 4.58], [3.75, 1.74, 7.48], [5.16, 0.19, 2.05]], "N": [[10.2, 9.77, 8.75], [7.91, 0.96, 9.89], [0.13, 2.2, 8.75], [1.42, 10.0, 3.8], [3.1, 4.92, 1.85], [6.54, 7.3, 5.8], [6.62, 7.52, 8.84], [8.46, 8.97, 0.2], [5.83, 8.92, 1.07], [4.91, 5.47, 4.37], [5.2, 0.79, 10.37], [3.0, 10.17, 1.47], [3.85, 6.09, 9.75], [6.26, 6.13, 0.74], [7.3, 4.19, 5.96], [0.05, 3.33, 5.75], [3.03, 2.75, 5.83], [4.21, 1.95, 3.16], [7.03, 1.47, 1.95], [5.7, 2.14, 7.06], [6.74, 9.84, 7.5], [2.52, 0.66, 8.95]], "O": [[1.83, 8.19, 8.25], [2.11, 5.44, 7.23], [6.52, 4.05, 9.11], [8.57, 3.8, 0.15], [8.76, 1.36, 7.12], [2.53, 7.35, 3.12], [4.83, 4.96, 7.21], [8.33, 6.6, 3.04], [8.93, 6.46, 0.36], [1.88, 5.31, 4.57], [4.01, 8.73, 9.71], [9.13, 7.1, 8.29], [0.96, 7.95, 5.74], [9.54, 3.27, 2.73], [0.21, 5.57, 2.16], [7.21, 4.08, 3.19], [2.27, 2.19, 0.86], [1.33, 7.13, 0.17], [9.18, 9.27, 5.46], [4.29, 9.71, 3.74], [0.92, 4.29, 10.23], [0.0, 0.6, 1.22], [9.12, 4.58, 8.15], [0.87, 0.38, 6.49], [3.09, 3.28, 8.75], [3.61, 0.13, 6.27], [6.75, 0.39, 5.03], [1.43, 2.06, 3.35], [3.76, 7.53, 6.33], [8.1, 9.43, 2.85], [9.05, 1.34, 4.09], [4.92, 3.44, 0.79], [9.25, 5.89, 5.36]], "Y": [[0.27, 6.75, 3.99], [5.14, 9.25, 5.74], [5.19, 3.26, 4.77]], "Zr": [[7.65, 5.81, 9.41], [2.87, 1.0, 4.5], [6.61, 9.8, 9.62], [8.83, 4.94, 1.82], [6.54, 2.41, 0.03], [10.09, 8.05, 9.75]]}}, "density": {"method": "The volume that VASP's r²SCAN+rVV10 gave after the learned potential's quench.", "known_error": "It was 4% from the measured density (root mean square) in 45 oxide glasses and dense films.", "g_per_cm3": 4.85}, "thermal_conductivity": {"method": "Calculated by the harmonic theory of Allen and Feldman, in r²SCAN+rVV10 without spin, by our plane-wave PAW DFT code. That relaxed the cell's atoms again at its volume, to 0.003 eV/Å, and found its force constants by perturbation theory, at 500 eV and Γ. They were interpolated to 4×4×4 wavevectors, with the long-ranged forces of the Born charges. A mode's diffusivity sums its couplings to the others by the heat flux, and we gave that sum's delta function a Gaussian's standard deviation of 1.5 meV, which is four spacings of the lower half of the modes. The modes have Bose–Einstein statistics, and the structure is frozen at every temperature. Anharmonicity, the long free paths of sound waves, any electrons' heat and a film's interfaces are left out.", "known_error": "It usually reads low, and it failed its check on films. For about 55 bulk oxide glasses at room temperature, it gave a median 0.8 of the measured value, and 0.65 to 1.1 for eight in ten. About a quarter of those were measured as diffusivities, which we multiplied by our own heat capacities. For 19 oxide and nitride films the median was 0.8 too, but that range was 0.5 to 1.6, and it predicted the changes between one laboratory's films no better than assuming none. In–Zn and In–Ga–Zn oxides read 0.45 to 0.75, and no oxide of Hf or Zr could be checked. Other temperatures are nearly unchecked, and the cold values can be much lower still, as Si₃N₄'s was at 100 K.", "at_300_k_w_per_m_k": 0.974, "along_x_y_and_z_at_300_k_w_per_m_k": [0.888, 1.05, 0.981], "by_temperature_w_per_m_k": {"100 K": 0.407, "150 K": 0.614, "200 K": 0.772, "250 K": 0.888, "300 K": 0.974, "400 K": 1.08, "500 K": 1.15, "600 K": 1.19}}, "dielectric_response": {"method": "Perturbation theory in r²SCAN+rVV10 by our DFT code, on a shifted 2×2×2 mesh, with the ions' part from the harmonic modes at Γ. One soft mode can dominate that part in a cell.", "known_error": "These weren't themselves checked against measurements. In 356 oxide cells both constants were a median 2% above those of a method in VASP, whose static constant erred by about 25% against measured oxides. That one was 1.6 to 1.8 times too high for five of nine films with much La or Zr, and only 0.4 to 0.6 of the four highest measured constants, those of Nb₂O₅, SrTa₂O₆, LaLuO₃ and a bismuth borate.", "electronic_dielectric_constant": 4.24, "static_dielectric_constant": 13.6, "mean_born_charges_e": {"Al": 2.76, "Hf": 4.23, "N": -2.65, "O": -2.24, "Y": 3.79, "Zr": 4.43}}, "run_times": ["r²SCAN+rVV10 relaxation, perturbation theory with a field and Allen–Feldman sums in our DFT code (95 atoms): 455 s on 16 vCPUs (AMD EPYC)."]}